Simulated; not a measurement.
{"formula": "Be2(BO3)(OH)·H2O", "space_group": "Cc", "property": "effective masses", "method": {"name": "r²SCAN+rVV10 without spin–orbit coupling or phonons, as the bare bands' conductivity masses, averaged over each edge's carriers at 300 K", "program": "The DFT code and BoltzTraP2 26.3.1", "known_error": "We have no test on bands as narrow as its holes', whose masses depend strongly on the functional, and whose real carriers often hop as small polarons, while in our tests the electrons' masses of 12 semiconductors were 8% off HSE06's."}, "notes": ["The layers lie in the ab plane.", "A carrier's mass is the harmonic mean over directions.", "The distance to the next band is the least at one k-point, among the states within 0.1 eV of the edge.", "Coordinates of k are in the reciprocal axes of the conventional cell.", "The remaining notes are on the crystal's structure and ground state.", "The gap in r²SCAN+rVV10 is typically 20 to 30% too narrow, by our tests."], "structure": {"cell": {"a": 7.68, "b": 4.413, "c": 10.478, "beta": 92.2}, "sites": [["Be", "4a", 0, 0.0017, 0], ["Be", "4a", 0.161, 0.4972, 0.8968], ["H", "4a", 0.0674, 0.1748, 0.697], ["H", "4a", 0.0677, 0.2047, 0.1942], ["H", "4a", 0.2664, 0.4876, 0.7086], ["B", "4a", 0.3297, 0.0003, 0.451], ["O", "4a", 0.0106, 0.0138, 0.1577], ["O", "4a", 0.1511, 0.4848, 0.7438], ["O", "4a", 0.175, 0.1546, 0.4493], ["O", "4a", 0.33, 0.3095, 0.9546], ["O", "4a", 0.4839, 0.155, 0.4493]], "relaxed_in": "r²SCAN+rVV10", "starting_structure": "a calculated one from the Materials Project"}, "values": {"electron_mass_mₑ": 0.55, "electron_masses_by_direction_mₑ": {"along c": 0.5, "normal to the bc plane": 0.56, "along b": 0.58}, "electron_mass_within_layers_mₑ": 0.57, "electron_density_of_states_mass_mₑ": 0.54, "effective_density_of_conduction_states_at_300_K_per_cm3": 1e+19, "conduction_bottom_at": "Γ", "distance_to_the_next_conduction_band_eV": 1.21, "hole_mass_mₑ": 7.8, "hole_masses_by_direction_mₑ": {"at 5° from [101]": 5.0, "along b": 6.2, "at 12° from [10−1]": 43}, "hole_mass_within_layers_mₑ": 7.8, "hole_density_of_states_mass_mₑ": 8.8, "effective_density_of_valence_states_at_300_K_per_cm3": 6.6e+20, "valence_top_at": "zone-boundary point k = (1, 0, 0)", "distance_to_the_next_valence_band_eV": 0.0}, "ground_state": {"method": "r²SCAN+rVV10", "program": "dft", "energy_above_hull_meV_per_atom": 0, "magnetic_order": "none"}, "run_times": {"this_property": ["r²SCAN+rVV10 single point with band energies, 5 runs (22 atoms, 50 k-points): from 5 s (bands at 82 k-points) to 18 s (bands at 320 k-points) on 16 vCPUs, summing to 60 s.", "BoltzTraP2, band interpolation and Boltzmann transport (22 atoms, 6 bands, 549 irreducible k-points): 7 s on 4 vCPUs (AMD EPYC).", "Together these used 16 vCPU-minutes."]}}